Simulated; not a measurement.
{"formula": "Fe5Si", "space_group": "P-3m1", "property": "phonon-limited electrical resistivity", "method": {"name": "Harmonic phonons and their coupling to each spin's electrons by linear response in PBEsol, without spin–orbit coupling, and then the Boltzmann equation with the spins held in the ground state's order, whose result our own script scales to the converged plasma energies", "program": "dft", "known_error": "It leaves out magnons and disorder of the spins, and in our tests it gave 0.24 to 0.79 times the measured resistivities of seven magnets that are ordered at 300 K, and Fe's current a polarisation of 21%, against 77% measured in a film (arXiv:2412.20531)."}, "notes": ["The mesh of phonons stands for a supercell 12 Å wide.", "The resistivity that is given without an axis is the inverse of the conductivity's mean over directions, any mean free path is a mean too, and each plasma energy a root mean square.", "Magnons and disorder of the spins are left out. They add to the resistivity and mix the two spins' currents, the more so the nearer the ordering temperature is, which isn't calculated here.", "A magnet's phonons are interpolated plainly, with no correction from the mesh for the Fermi surface, which can put λ a fifth or more off.", "These numbers are for spins that are held in order, which can itself make directions differ. If the real crystal orders only below 300 K, or not at all, then at 300 K its current isn't polarised, and any disordered moments may scatter more than the phonons do.", "It's in PBEsol since we don't run r²SCAN's linear response on magnets.", "The remaining notes are on the crystal's structure and ground state.", "r²SCAN puts the magnetic metals Cr, Fe and Co too low in energy beside many of their compounds, so one that has been made can seem unstable, most of all where that element is among its competing phases.", "r²SCAN can give a metal moments that are too large, or that the real one lacks, and can choose the wrong order."], "caution": "Some of these results are doubtful; see the notes after them.", "structure": {"cell": {"a": 4.006, "c": 4.949}, "sites": [["Fe", "1a", 0, 0, 0], ["Fe", "2d", "1/3", "2/3", 0.1762], ["Fe", "2d", "1/3", "2/3", 0.6751], ["Si", "1b", 0, 0, 0.5]], "relaxed_in": "r²SCAN", "starting_structure": "a calculated one from the Alexandria database"}, "values": {"resistivity_300K_microohm_cm": 21, "resistivity_by_axis_300K_microohm_cm": {"a": 24, "c": 18}, "current_weighted_mean_free_path_300K_nm": 11, "currents_spin_polarisation_towards_the_majority_percent": 53, "largest_size_of_that_polarisation_along_any_direction_percent": 68, "carriers_by_spin": {"majority": {"plasma_energy_eV": 2.4, "states_at_fermi_level_per_eV_per_atom": 0.26, "electron_phonon_coupling_lambda": 0.15, "transport_electron_phonon_coupling": 0.16}, "minority": {"plasma_energy_eV": 2.2, "states_at_fermi_level_per_eV_per_atom": 0.47, "electron_phonon_coupling_lambda": 0.42, "transport_electron_phonon_coupling": 0.43}}}, "ground_state": {"method": "r²SCAN", "program": "dft", "energy_above_hull_meV_per_atom": 1, "magnetic_order": "ferromagnetic"}, "notes_on_the_results": {"notes": ["The values aren't for the structure given, but for the one to which it relaxes again in PBEsol, where its volume is 6.6% smaller. The moments within its atoms' spheres are 27% below the ground state's, and its net moment is 9.37 μB per formula unit, against the ground state's 12.48.", "The current is shared between the spins by Ziman's formula, as if only phonons scattered, and no collision flipped a spin. Its polarisation is then +53% in the mean over directions, and runs from +44% to +68% with the direction.", "Any mean free path isn't scaled to the converged plasma energies, and its convergence wasn't checked. With an eighth of the points on the mesh for the Fermi surface, the resistivity differs by up to 3%. For any spin that carries much of the current, the full mesh's density of states is within 3% of the converged one. The phonons' own mesh wasn't refined. At q = (0.5, 0, 0) and q = (0.5, 0, 0.5) in the reciprocal axes of the cell that is given, where a distortion would double the primitive cell, the phonons are merely interpolated, so an instability there could be missed."]}, "run_times": {"this_property": ["PBEsol single point, 2 runs (6 atoms, spin-polarised): 6 s (144 k-points) and 14 s (1,690 k-points) on 4 vCPUs (AMD EPYC).", "PBEsol relaxation (6 atoms, 486 k-points, spin-polarised, 6 steps): 19 s on 4 vCPUs (AMD EPYC).", "PBEsol DFPT electron–phonon coupling with its ground state and Boltzmann resistivity (6 atoms, 486 k-points, 18-point q-mesh, 9,216-point fine k- and q-mesh, spin-polarised): 18 min on 60 vCPUs (Intel Xeon).", "Together these used 18 vCPU-hours."]}}